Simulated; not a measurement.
{"step": "CH3CH(CH3)N* → CH3CH(CH2)N* + H*", "face": "CoSi₂(110)", "about": "Part of a network of reactions for the thermal atomic layer deposition of CoSi2 on itself. The slab was cut from the crystal at rev-vdW-DF2's lattice (a = 5.349 Å), and is 7.6 Å thick, with its lowest 60% of atoms held and Co and Si outermost. In rev-vdW-DF2 its surface energy is 16% above that of the lowest face that was tried, (111), at chemical potentials midway between those of the film's equilibria with its two neighbouring solids. In rev-vdW-DF2's tests of this slab with Cl, CO and an adatom, a finer k-mesh than the energies' moved an energy of adsorption by up to 0.03 eV (1.8%), a wider cell (where the site was the same) by 0.02 eV (1.3%), and more held layers by 0.03 eV (1.8%), where the percentages are of those energies' mean size.", "method": "Plane-wave PAW DFT in our DFT code. rev-vdW-DF2 made the structures and vibrations, from starts that learned potentials proposed, and r²SCAN+rVV10, optB88-vdW and RPBE are single points on those structures. optB88-vdW is close kin to rev-vdW-DF2, so their agreement shows little, and RPBE has no dispersion, so it binds large fragments too weakly. A star marks what is adsorbed. Each fragment is alone in its cell on a clean face, where a film that grows is crowded and rough. Energies are electronic, with no zero-point energy unless they say so. The slab is Co30Si60, with its lowest 54 atoms held, in a cell of 1.21 nm² by 25 Å, with a dipole correction. Its k-mesh is 2×2 shifted for structures and 3×3 shifted for energies, which are extrapolated from a Gaussian smearing of 0.2 eV. Each energy had a search for lower electronic states. rev-vdW-DF2's also tested for a magnet, and the other methods have spin only where it found one. Wavenumbers are with the slab held still, so by the reduced mass the stretch of a bond to one of its atoms is too low, by up to about half where that atom is much the lighter. Reactants and products are each at their lowest found, and apart, from runs that aren't among those timed here. Atoms count as bonded within 1.22 times the sum of their covalent radii plus 0.1 Å, and hollows of different stacking aren't told apart.", "search": "The learned potential PET-MAD began 18 scans and 40 guesses with the bonds half made, and refined the lowest, which it also tried at 24 other places. Another learned potential climbed from 32 copies of the lowest tops. DFT tried 4 of the lowest paths, and a lower one may exist. Moves between sites and conformers are taken to be faster than the step. One calculator jumped between all these structures, which is the likely cause of any warning on its trajectory's energy.", "known_errors": ["Against 15 barriers of small molecules on Ru, Rh, Ir and NiAl, derived from measurements (three are those of functionals that match molecular beams, one of them RPBE), the mean absolute error was 0.41 eV (46% of the mean size) in rev-vdW-DF2, 0.50 (55%) in r²SCAN+rVV10, 0.35 (39%) in optB88-vdW and 0.16 (18%) in RPBE. On average rev-vdW-DF2 put the 7 from the gas 0.56 eV (77%) too low, the 5 splittings on the surface 0.29 eV (31%) too low and the 3 recombinations 0.28 eV (22%) too high. In rev-vdW-DF2, 29 differences between them of over 0.2 eV (0.87 on average) were 58% off, and 86% had the right sign. So rev-vdW-DF2 missed our pass mark (0.2 eV and 25%, with differences under 50% off and 85% right in sign). RPBE met it. Trends between faces are barely tested. No measured case had a halogen, a precursor or a large ligand, or was on Mo or a silicide.", "A random 162 steps were searched again on PET-MAD alone, about three times as hard and from another seed. In rev-vdW-DF2 its top was over 0.1 eV lower (about 14% of a typical barrier) in 24, and that much higher in 11. Only 10 of the lower ones were converged saddles that lead to the products, and those were at most 0.5 eV lower.", "As a test of the program alone, VASP made r²SCAN+rVV10 single points on the same structures for 1099 steps of smaller fragments without spin. Its barriers differed from our DFT code's by a mean 0.004 eV (0.6% of their mean size), and by at most 0.03."], "outcome": "The top is a saddle that was converged on DFT's forces, with a negative curvature along its mode. DFT relaxations from its two sides gave the structures before and after it. Those could stop at 0.05 eV/Å, so either may be a shelf and no true minimum.", "top_above_the_reactants_eV": {"rev-vdW-DF2": 1.16, "r²SCAN+rVV10": 1.17, "optB88-vdW": 1.25, "RPBE": 1.32, "range": "0.16 eV, 13% of their mean size (0.09 eV without RPBE)"}, "reaction_energy_eV": {"rev-vdW-DF2": 0.39, "r²SCAN+rVV10": 0.17, "optB88-vdW": 0.52, "RPBE": 0.69, "range": "0.52 eV, 118% of their mean size (0.35 eV without RPBE)", "signs": "agree"}, "rates": {"about": "By transition-state theory, at kT/h over the highest in free energy of the top and the two sides, with no tunnelling, diffusion or count of equivalent paths. Where two fragments meet, a constant is per site, and is to be multiplied by both coverages. The adsorbate's atoms vibrate harmonically on a rigid slab, with imaginary modes and those under 50 cm⁻¹ raised to that, which understates the entropy of what is loosely bound.", "°C": [200, 300, 400], "forward": {"rev-vdW-DF2_zero_point_change_to_the_top_eV": -0.15, "rev-vdW-DF2_prefactor_over_the_top_at_300_°C_per_s": "1.3e+12", "log10_rate_constant_per_s": {"rev-vdW-DF2": [1.3, 3.3, 4.6], "r²SCAN+rVV10": [1.1, 3.1, 4.5], "optB88-vdW": [0.3, 2.4, 3.9], "RPBE": [-0.4, 1.8, 3.4], "range": [1.7, 1.5, 1.2], "range_without_RPBE": [1.0, 0.9, 0.7]}}, "backward": {"rev-vdW-DF2_zero_point_change_to_the_top_eV": 0.0, "rev-vdW-DF2_prefactor_over_the_top_at_300_°C_per_s": "2.9e+13", "log10_rate_constant_per_s": {"rev-vdW-DF2": [5.2, 6.7, 7.8], "r²SCAN+rVV10": [2.6, 4.6, 6.0], "optB88-vdW": [5.6, 7.0, 8.0], "RPBE": [6.7, 7.9, 8.8], "range": [4.1, 3.3, 2.8], "range_without_RPBE": [3.0, 2.4, 2.0]}}}, "in_rev-vdW-DF2": {"apart": {"CH3CH(CH3)N*": "N to 2 Si", "CH3CH(CH2)N*": "C to 1 Co and 1 Si; H to 1 Co; N to 2 Si", "H*": "H to 1 Co and 1 Si"}, "along_the_path": {"before": {"eV_against_the_top_on_the_structures_mesh": -1.18, "parting_C7–H9_Å": 1.1, "bonded": "N to 2 Si"}, "top": {"eV_against_the_top_on_the_structures_mesh": 0.0, "parting_C7–H9_Å": 1.62, "bonded": "C to 1 Co; H to 1 Co; N to 2 Si"}, "after": {"eV_against_the_top_on_the_structures_mesh": -0.42, "parting_C7–H9_Å": 2.53, "bonded": "C to 1 Co; H to 1 Co and 1 Si; N to 2 Si"}}, "at_the_top": {"bonds_to_the_slab_Å": {"C7–Co(s)": [2.18], "H9–Co(s)": [1.5], "N11–Si(s)": [1.75, 1.77]}, "own_bonds_Å": {"C1–C5": 1.53, "C5–C7": 1.55, "C5–N11": 1.47}, "bader_charge_e": -1.6, "bader_charges_e": {"C1": 0.03, "C5": 0.36, "C7": -0.17, "N11": -1.8}, "work_function_eV": {"clean": 5.09, "with_it": 4.68}, "d_band_centre_of_the_bonded_atoms_when_clean_eV": -1.17, "largest_move_of_a_slab_atom_Å": 0.17, "wavenumbers_cm-1": "822i 63 151 164 217 258 305 335 359 540 551 672 790 838 932 1009 1051 1080 1170 1195 1273 1302 1350 1395 1432 1437 1980 2844 2925 2935 2975 3006 3015", "structure_Å": "C1 0.00 0.00 3.53; H2 -0.81 0.71 3.75; H3 0.95 0.55 3.54; H4 0.04 -0.75 4.34; C5 -0.22 -0.67 2.17; H6 0.62 -1.36 1.98; C7 -1.53 -1.50 2.18; H8 -1.37 -2.30 2.92; H9 -2.46 -2.64 1.52; H10 -2.35 -0.87 2.56; N11 -0.24 0.34 1.10; Co(s) -2.10 -2.10 0.16; Si(s) -1.51 0.13 -0.09; Si(s) 1.05 0.96 0.05"}}, "run_times": ["a search for a fragment's poses with the learned potential PET-MAD (101 atoms): 1,662 s on 16 vCPUs (Intel Xeon).", "a search for a step's saddles with the learned potential PET-MAD (101 atoms): 1,574 s on 16 vCPUs (Intel Xeon).", "rev-vdW-DF2 search for a saddle and its ends in our DFT code, with the learned potential PET-MAD choosing the steps, 2 runs (101 atoms): 497 to 1,201 s each on 16 vCPUs (AMD EPYC).", "rev-vdW-DF2 relaxation of a slab in our DFT code (90 atoms): 25 s on 16 vCPUs (AMD EPYC).", "rev-vdW-DF2 single point on a slab in our DFT code, with a search for lower electronic states, 3 runs (90 to 101 atoms): 59 to 470 s each on 16 vCPUs (AMD EPYC, Intel Xeon).", "r²SCAN+rVV10 single point on a slab in our DFT code, with a search for lower electronic states, 2 runs (90 to 101 atoms): 132 to 255 s each on 16 vCPUs (AMD EPYC, Intel Xeon).", "optB88-vdW single point on a slab in our DFT code, with a search for lower electronic states, 2 runs (90 to 101 atoms): 61 to 154 s each on 16 vCPUs (AMD EPYC, Intel Xeon).", "RPBE single point on a slab in our DFT code, with a search for lower electronic states, 2 runs (90 to 101 atoms): 38 to 40 s each on 16 vCPUs (AMD EPYC).", "searches for saddles and their ends with a learned potential, and not DFT (101 atoms): 19 s on one shared H100.", "rev-vdW-DF2 force constants of an adsorbate by finite differences in our DFT code, 2 runs (101 atoms): 819 to 1,013 s each on 16 vCPUs (Intel Xeon)."]}